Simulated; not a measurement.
{"formula": "BiUSe4", "space_group": "C2/m", "property": "magnetic ordering temperature, exchange couplings and magnons", "method": {"name": "r²SCAN+rVV10 fit to collinear orders' energies, with a classical Monte Carlo", "program": "The DFT code and UppASD 6.0.2", "known_error": "Our tests had too few crystals with such spins to give its error."}, "notes": ["The couplings are from the energies of collinear orders, with the relaxed crystal held. 16 runs were made, in cells of up to 24 atoms. The k-meshes have 18 to 36 points.", "The Curie–Weiss temperature is much rougher than an ordering temperature, and can have the wrong sign where couplings compete.", "With the same couplings, quantum spins S would have mean-field and Curie–Weiss temperatures (S + 1)/S times as large as these classical ones.", "The remaining notes are on the crystal's structure and ground state.", "A partly filled 5f shell has several states in r²SCAN, and a calculation can end in one that is up to 0.1 eV per atom above the lowest, with another gap and another ranking of the magnetic orders.", "The ground state's moments on uranium are the spins alone, without the orbital moments that spin–orbit coupling brings. The real moments on uranium, and their order, may be quite different, or they may vanish.", "r²SCAN puts the filled 5f levels of uranium too high and the empty ones too low, so the real gap may be much wider than r²SCAN's.", "With spin–orbit coupling a gap in r²SCAN+rVV10 is usually too narrow, so it needn't be nearer the real one than the gap without.", "r²SCAN+rVV10 can choose the wrong magnetic order, or give one to a crystal that really has none."], "caution": "Some of these results are doubtful; see the notes after them.", "structure": {"cell": {"a": 12.483, "b": 4.157, "c": 7.137, "beta": 101.04}, "sites": [["Bi", "2a", 0, 0, 0], ["U", "2d", 0, 0.5, 0.5], ["Se", "4i", 0.1241, 0, 0.3915], ["Se", "4i", 0.3718, 0, 0.1454]], "relaxed_in": "r²SCAN+rVV10", "starting_structure": "a calculated one from the Alexandria database"}, "values": {"neel_temperature_K": null}, "ground_state": {"method": "r²SCAN+rVV10", "program": "dft", "energy_above_hull_meV_per_atom": 45, "magnetic_order": "antiferromagnetic"}, "notes_on_the_results": {"notes": ["Because of the f moments of U, none of the figures below is given as a value.", "They are fitted to E = −Σ J e·e over pairs of unit vectors, so a positive J favours parallel spins. There are 5 couplings, out to 8.3 Å, which take in those of longer bonds. Of the couplings, 2 are too small to tell from none, and taken as none. The fit misses the energies by 0.68 meV per spin, where those energies span 12 meV per spin. So large a misfit could hide weak couplings that matter, so the results are rough. The spins are U 1.0 μB, as their shares of the net moment when all are parallel. Spin–orbit coupling is left out, and the functional describes the f moments of U badly, so what follows may be far from the truth.", "The chief couplings in meV, each with the first atom's number of such neighbours and how their spins lie: U–U −4.82 (2 at 4.16 Å, opposed), −0.33 (4 at 8.26 Å, opposed), −1.02 (2 at 8.31 Å, parallel).", "All of one atom's couplings add up to: U +8.91 meV. In such a sum each counts as positive where it favours this order. In the model, parallel spins lie 11 meV per spin above this order, with the structure held.", "In the model this order is stable against every small turn, so no spiral, canting or other order lies lower.", "In a classical Monte Carlo (UppASD) it orders at 7.5 K, against 34 K in mean field. In one direction its order has next to no stiffness, since its layers or chains are hardly coupled or since couplings cancel, and a lone layer or chain of such spins never quite orders. So the Monte Carlo's figure is only an estimate: the temperature at which the order spreads across the finite sample that was simulated, or across one of its layers. Whether and where the real crystal orders would depend on its anisotropy and on quantum fluctuations, which are left out. The Curie–Weiss temperature is −50 K for these classical spins.", "Magnons, by UppASD's linear spin-wave theory without anisotropy: their band is 14 meV wide, and long waves travel at 8.2 km/s in the fastest direction. The long waves' speed in the slowest direction couldn't be settled."]}, "run_times": {"this_property": ["r²SCAN+rVV10 single point, 10 runs (spin-polarised): from 5 s (12 atoms, 36 k-points) to 30 s (24 atoms, 18 k-points) on 16 vCPUs, summing to 2.0 min.", "r²SCAN+rVV10 single point, 6 runs (12 atoms, spin-polarised): from 13 s (30 k-points) to 18 s (36 k-points) on 4 vCPUs (AMD EPYC), summing to 87 s.", "UppASD, classical Heisenberg Monte Carlo temperature scan with the model's ground state and spin waves (2 spins and 8 couplings per cell, supercells of some thousands of spins): 41 s on 16 vCPUs (AMD EPYC).", "Together these used 49 vCPU-minutes."]}}